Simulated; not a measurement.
{"formula": "C7H3NO4Pb", "space_group": "P2_1/c", "property": "refractive index and optical absorption", "method": {"name": "r²SCAN+rVV10 by independent particles, moved to HSE06's gap, without excitons, local fields, phonons or spin–orbit coupling", "program": "dft", "known_error": "In our tests on 54 crystals with direct gaps over 1.2 eV, it missed the refractive index measured below the gap by 3% on average, while Abbe numbers were about a quarter too high, and absorption near the edge was often only half the measured."}, "notes": ["Local fields would lower the index and the absorption most for light polarised perpendicular to its layers. In our tests on four layered semiconductors, that index less the one within the layers was 0.2 to 0.6 too high, so a large birefringence may be half the real one, and a small one many times too small or of the wrong sign. If p, d or f levels of Pb form a band edge, spin–orbit coupling mixes them, which can brighten a weak or forbidden transition, though not one that parity forbids.", "Coordinates of k are in the reciprocal axes of the conventional cell.", "The remaining notes are on the crystal's structure and ground state.", "The gap in r²SCAN+rVV10 is typically 20 to 30% too narrow, by our tests."], "structure": {"cell": {"a": 11.535, "b": 4.436, "c": 14.106, "beta": 89.76}, "sites": [["Pb", "4e", 0.1066, 0.0257, 0.3588], ["C", "4e", 0.1123, 0.1556, 0.1237], ["C", "4e", 0.2223, 0.5241, 0.6326], ["C", "4e", 0.2716, 0.0666, 0.9603], ["C", "4e", 0.2986, 0.5583, 0.5565], ["C", "4e", 0.3398, 0.6975, 0.2312], ["C", "4e", 0.4002, 0.7204, 0.571], ["C", "4e", 0.4213, 0.6563, 0.1595], ["O", "4e", 0.0349, 0.1086, 0.1869], ["O", "4e", 0.1015, 0.1579, 0.5582], ["O", "4e", 0.1923, 0.5665, 0.4136], ["O", "4e", 0.3254, 0.21, 0.4303], ["N", "4e", 0.2426, 0.6451, 0.718], ["H", "4e", 0.3518, 0.6008, 0.301], ["H", "4e", 0.462, 0.7479, 0.014], ["H", "4e", 0.5002, 0.5316, 0.1727]], "relaxed_in": "r²SCAN+rVV10", "starting_structure": "a measured one from the Crystallography Open Database"}, "values": {"refractive_index_at_long_wavelengths": 1.87, "electronic_permittivity": 3.48, "refractive_index_at_589_nm": 1.91, "refractive_index_at_589_nm_by_polarisation": {"along b": 1.81, "at 34° from a": 1.93, "at 34° from c": 1.99}, "birefringence_at_long_wavelengths": 0.16, "birefringence_at_589_nm": 0.178, "abbe_number": 25, "onset_of_direct_absorption_at_1_per_μm_eV": 4.3, "onset_above_band_gap_eV": 0.21, "onset_of_direct_absorption_at_10_per_μm_eV": 4.46, "direct_absorption_at_589_nm_per_μm": 0, "efficiency_of_an_ideal_solar_cell_0.5_μm_thick_by_direct_absorption_percent": 0.0}, "ground_state": {"method": "r²SCAN+rVV10", "program": "dft", "energy_above_hull_meV_per_atom": 205, "magnetic_order": "none"}, "notes_on_the_results": {"notes": ["Every transition is moved up by 1.02 eV, which makes the least direct gap 4.26 eV, as in HSE06. The band gap in HSE06 is 4.09 eV, and without phonons nothing is absorbed between the two.", "The transition across r²SCAN+rVV10's least direct gap, at a point near k = (0.33, 0.24, 0), is weak: its Kane energy 2|p|²/m is 0.02 eV, as a mean over polarisations. That is summed over the 2 transitions within about 0.03 eV of the lowest. The first transition at that point whose mean Kane energy is 1 eV or more lies 1.21 eV higher.", "The polarisations' onsets lie close together: their spread, from where one reaches 1 per μm to where all do, is 0.04 eV.", "Up to 11 eV, the mean ε₂, smoothed by 0.1 eV, has peaks of 4.0 at 5.6 eV, 4.3 at 6.4 eV, 4.4 at 7.5 eV and 3.1 at 8.4 eV.", "The onsets share the error of HSE06's gap. In our tests on crystals other than halides to which it gave 4 to 6 eV, HSE06 missed 14 measured band gaps by 0.4 eV on average, nearly always too narrow, and 28 edges of absorption by as much, either way."]}, "run_times": {"this_property": ["HSE06 single point with band energies (64 atoms, 10 k-points, bands at 8 k-points): 50 s on 32 vCPUs (AMD EPYC).", "r²SCAN+rVV10 single point with independent-particle optics (64 atoms, 30 k-points, 314 bands, k·p interpolation between the k-points): 75 s on 16 vCPUs (AMD EPYC).", "r²SCAN+rVV10 single point with independent-particle optics (64 atoms, 30 k-points, 1 k-point for the optics, 93 empty bands): 62 s on 16 vCPUs (AMD EPYC).", "Together these used 63 vCPU-minutes."]}}